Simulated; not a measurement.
{"formula": "LiAlO2", "space_group": "P4_12_12", "property": "relaxed structure and ground state", "method": {"name": "SCAN", "program": "VASP 6.6.1", "in_general": "The crystal is relaxed with density functional theory in VASP, a plane-wave PAW code, using SCAN, a meta-GGA functional, with spin. DFT starts from a learned potential's guess (PET-MAD or PET-OMat) where that lies near the starting structure, and from the starting structure too where the guess goes far. A few collinear magnetic orders are tried wherever a moment survives, and the relaxation keeps the starting symmetry unless such an order lowers it. All this is at 0 K, for perfectly ordered crystals, without zero-point energy, spin–orbit coupling, a Hubbard U or long-range dispersion forces. VASP gives the energies, forces and stresses, and our own optimiser moves the atoms and the cell, with the stress corrected for the finite cutoff."}, "values": {"volume_Å3_per_atom": 10.34, "density_g_per_cm3": 2.65, "formation_energy_eV_per_atom": -3.002, "band_gap_eV": 5.48, "least_direct_gap_eV": 5.48, "magnetic_order": "none"}, "structure": {"cell": {"a": 5.152, "c": 6.232}, "sites": [["Li", "4a", 0.1859, 0.1859, 0], ["Al", "4a", 0.8245, 0.8245, 0], ["O", "8b", 0.1645, 0.7921, 0.9785]], "relaxed_in": "SCAN", "starting_structure": "a measured one from the Crystallography Open Database", "before_relaxation": {"space_group": "P4_12_12", "cell": {"a": 5.159, "c": 6.27}, "sites": [["Li", "4a", 0.1864, 0.1864, 0], ["Al", "4a", 0.8261, 0.8261, 0], ["O", "8b", 0.1631, 0.7903, 0.9774]]}}, "measured": ["Measured at 345 K: a = 5.159 Å and c = 6.270 Å (Wiedemann et al., Chemistry of Materials, 2016; COD 4002659). The relaxed volume is 0.9% smaller. In the measured cell, the relaxed fractional coordinates put every atom within 0.02 Å of its measured place."], "notes_on_the_results": {"notes": ["Relaxed LiAlO₂: space group P4_12_12, 16 atoms in the primitive cell, 10.34 Å³ per atom, 2.65 g/cm³", "Neighbours: Li has 4 O (2 at 1.94 and 2 at 2.04 Å) [LiO₄, with angles of 84, 111 and 123°]. Al has 4 O (2 at 1.75 and 2 at 1.76 Å) [AlO₄ tetrahedron, angles 101 to 112°]. O has 2 Al at 1.75 and 1.76 Å and 2 Li at 1.94 and 2.04 Å. The shortest Li–Al distance is 2.63 Å, Li–Li 3.08 Å and Al–Al 3.11 Å.", "Formation energy: −3.002 eV per atom, from bcc Li (space group Im-3m), fcc Al (space group Fm-3m) and O₂ molecules.", "Magnetism: no moments survive from a start with parallel spins.", "Band gap (SCAN): 5.48 eV, direct, at Γ."]}, "run_times": {"this_calculation": ["VASP, SCAN single point, 2 runs (16 atoms): 2.0 min (128 k-points) and 2.8 min (36 k-points, spin-polarised, light settings) on 4 vCPUs (AMD EPYC).", "The learned potential PET-OMat, finite-difference Hessian to precondition DFT's relaxation (16 atoms): 9 s on 4 vCPUs (Intel Xeon).", "VASP, SCAN relaxation (16 atoms, 36 k-points, 3 steps): 3.3 min on 4 vCPUs (AMD EPYC).", "VASP, SCAN single point with band energies (16 atoms, 64 k-points, bands at 61 k-points): 4.5 min on 4 vCPUs (AMD EPYC).", "Together these used 51 vCPU-minutes."]}}